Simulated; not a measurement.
{"formula": "TlGdSe2", "space_group": "R-3m", "property": "infrared spectrum", "method": {"name": "r²SCAN+rVV10, from the harmonic vibrations at Γ and the Born charges, with those charges from Berry phases, and with the electronic permittivity in PBEsol", "program": "dft", "known_error": "In our tests of r²SCAN on 200 measured infrared and Raman lines of 41 crystals, half of the frequencies were within 1.6% and nine in ten within 7%, soft ones worst, but no intensity was compared with a measurement; none of those tests was on a magnet."}, "notes": ["By symmetry, the optical modes are A1g + Eg, seen in Raman spectra alone; and 2A2u + 2Eu, seen in infrared spectra alone.", "Only a few kinds of bond are examined in naming a mode's motion, so it may also stretch others.", "The magnetic order has less symmetry than the atoms, and the modes are averaged over its domains, so any splitting that it causes is left out.", "The lines are at their harmonic, transverse frequencies. Stability away from Γ wasn't calculated. Intensities are areas, averaged over directions and for a mole of the formula as it's written. A relative one has the largest as 100, and is null where symmetry forbids the line. Brackets give the direction of the field that is absorbed. Only the main shares of the kinetic energy are given.", "The values leave out spin–orbit coupling.", "The remaining notes are on the crystal's structure and ground state.", "The gap in r²SCAN+rVV10 is typically 20 to 30% too narrow, by our tests.", "r²SCAN+rVV10 can choose the wrong magnetic order, or give one to a crystal that really has none."], "caution": "Some of these results are doubtful; see the notes after them.", "values": {"infrared_active_lines": 4, "strongest_line_cm-1": 127, "its_intensity_km_per_mol": 662, "total_intensity_km_per_mol": 990, "highest_polar_longitudinal_frequency_cm-1": 191, "lines": [{"frequency_cm-1": 44, "symmetry": "Eu (⊥ c)", "relative_intensity": 3, "raman_active": false, "kinetic_energy": "Tl 60%, Gd 25%"}, {"frequency_cm-1": 66, "symmetry": "A2u (∥ c)", "relative_intensity": 21, "raman_active": false, "kinetic_energy": "Tl 58%, Se 34%"}, {"frequency_cm-1": 127, "symmetry": "Eu (⊥ c)", "relative_intensity": 100, "raman_active": false, "kinetic_energy": "Se 55%, Gd 45%", "motion": "stretches Gd–Se"}, {"frequency_cm-1": 129, "symmetry": "Eg", "relative_intensity": null, "raman_active": true, "kinetic_energy": "Se 100%"}, {"frequency_cm-1": 162, "symmetry": "A1g", "relative_intensity": null, "raman_active": true, "kinetic_energy": "Se 100%"}, {"frequency_cm-1": 163, "symmetry": "A2u (∥ c)", "relative_intensity": 25, "raman_active": false, "kinetic_energy": "Gd 61%, Se 36%", "motion": "stretches Gd–Se"}]}, "structure": {"cell": {"a": 4.182, "c": 23.038}, "sites": [["Tl", "3a", 0, 0, 0], ["Gd", "3b", 0, 0, 0.5], ["Se", "6c", 0, 0, 0.236]], "relaxed_in": "r²SCAN+rVV10", "starting_structure": "a calculated one from the Materials Project"}, "ground_state": {"method": "r²SCAN+rVV10", "program": "dft", "energy_above_hull_meV_per_atom": 0, "magnetic_order": "antiferromagnetic"}, "notes_on_the_results": {"notes": ["HSE06 gave no electronic permittivity. The response to a field didn't converge with the k-points of our usual mesh, and no finer one was run. So PBEsol stood in for HSE06. In our tests PBEsol+U's value was 8 to 34% above HSE06's in seven magnets, and 81% in one with a narrow gap, so it doesn't compare well with another crystal's in HSE06.", "The Born charges, as means over directions and each element's atoms, are 2.18 for Tl, 3.72 for Gd and −2.95 for Se. A line's dipole needn't follow from the mean Born charges, since their principal values run from 1.69 to 3.17 for Tl and from 2.70 to 4.24 for Gd.", "The remaining notes are on the crystal's structure and ground state.", "In rougher runs, whose k-points may differ, another magnetic order lies only 0.5 meV per Gd above the one that is given, and has a gap in r²SCAN+rVV10 that is about 0.5 eV wider."]}, "run_times": {"this_property": ["r²SCAN+rVV10 finite-difference Γ-point phonons with their ground state (8 atoms, 80 k-points, spin-polarised): 82 s on 16 vCPUs (Intel Xeon).", "r²SCAN+rVV10 single point with Berry-phase polarisation, 9 runs (8 atoms, 196 k-points, spin-polarised): 11 to 32 s each on 16 vCPUs (AMD EPYC), summing to 3.3 min.", "HSE06 single point (8 atoms, 25 k-points, spin-polarised): 24 s on 16 vCPUs (AMD EPYC).", "HSE06 DFPT permittivity and Born charges with their ground state (8 atoms, 25 k-points, spin-polarised): 15 min on 32 vCPUs (AMD EPYC).", "PBEsol single point, 2 runs (8 atoms, spin-polarised): 9 s (48 k-points) and 20 s (200 k-points) on 4 vCPUs (AMD EPYC).", "PBEsol single point with band energies (8 atoms, 200 k-points, bands at 168 k-points, spin-polarised): 17 s on 16 vCPUs (AMD EPYC).", "PBEsol single point with band energies (8 atoms, 200 k-points, bands at 20 k-points, spin-polarised): 29 s on 4 vCPUs (AMD EPYC).", "PBEsol DFPT permittivity and Born charges with their ground state (8 atoms, 200 k-points, further k-points of its own for the field's response, spin-polarised): 59 s on 16 vCPUs (AMD EPYC).", "Together these used 9.6 vCPU-hours."]}}